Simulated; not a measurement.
{"formula": "CoNi4Al5", "space_group": "P4/mmm", "property": "electric field gradients and quadrupole couplings", "method": {"name": "r²SCAN", "program": "our DFT code", "known_error": "In our tests on 74 crystals, none a known magnet or with a U, 83 quadrupole couplings lay typically 10% from the measured ones, but small ones can be far off, and in four salts with nearly degenerate d orbitals Fe's Mössbauer splittings were mostly 1.6 to 3 times too large."}, "notes": ["The gradients are for atoms at rest. Vzz is the tensor's principal value of largest size. A coupling is the size of eQVzz/h, for the isotope's tabulated quadrupole moment Q (Stone, IAEA, INDC(NDS)-0833, 2021). A site's number counts its element's sites in the structure's order.", "The gradients are those of the magnetic state, whose order, uneven filling of the orbitals or slight distortion can give a site a gradient or an asymmetry that the structure's symmetry forbids. Where it makes a site's atoms differ, the largest is given. An NQR line leaves out the hyperfine field of that order, which would split it.", "The remaining notes are on the crystal's structure and ground state.", "r²SCAN puts the magnetic metals Cr, Fe and Co too low in energy beside many of their compounds, so one that has been made can seem unstable, most of all where that element is among its competing phases.", "r²SCAN can give a metal moments that are too large, or that the real one lacks, and can choose the wrong order."], "caution": "Some of these results are doubtful; see the notes after them.", "structure": {"cell": {"a": 2.863, "c": 14.246}, "sites": [["Co", "1a", 0, 0, 0], ["Ni", "2g", 0, 0, 0.1987], ["Ni", "2g", 0, 0, 0.3986], ["Al", "1d", 0.5, 0.5, 0.5], ["Al", "2h", 0.5, 0.5, 0.0972], ["Al", "2h", 0.5, 0.5, 0.299]], "relaxed_in": "r²SCAN", "starting_structure": "a calculated one from the Alexandria database"}, "values": {"sites": {"Co": {"Vzz_1e21_V_per_m2": 0.57, "asymmetry": 0.0, "isotope": "59Co", "quadrupole_coupling_size_MHz": 5.75, "highest_NQR_line_MHz": 1.23}, "Ni1": {"Vzz_1e21_V_per_m2": -0.3, "asymmetry": 0.0, "isotope": "61Ni", "quadrupole_coupling_size_MHz": 1.16, "highest_NQR_line_MHz": 0.582}, "Ni2": {"Vzz_1e21_V_per_m2": -0.21, "asymmetry": 0.0, "isotope": "61Ni", "quadrupole_coupling_size_MHz": 0.839, "highest_NQR_line_MHz": 0.42}, "Al1": {"Vzz_1e21_V_per_m2": -0.16, "asymmetry": 0.0, "Vzz_axis": "along c", "isotope": "27Al", "quadrupole_coupling_size_MHz": 0.581, "highest_NQR_line_MHz": 0.174}, "Al2": {"Vzz_1e21_V_per_m2": 0.13, "asymmetry": 0.0, "Vzz_axis": "along c", "isotope": "27Al", "quadrupole_coupling_size_MHz": 0.458, "highest_NQR_line_MHz": 0.137}, "Al3": {"Vzz_1e21_V_per_m2": 0.02}}}, "ground_state": {"method": "r²SCAN", "program": "our DFT code", "energy_above_hull_meV_per_atom": 5, "magnetic_order": "ferromagnetic", "kind_of_order_is_decided_in_this_method": false}, "notes_on_the_results": {"notes": ["At Al1, a coarser mesh of k-points changes the gradient by 8%.", "At Al3, a coarser mesh of k-points changes the gradient by 35%.", "By Löwdin's projections, Al1's p orbital along the axis of Vzz holds 0.83 electrons, and the two across it 0.82 each on average; Al2's p orbital along the axis of Vzz holds 0.81 electrons, and the two across it 0.82 each on average; Al3's p orbital along the axis of Vzz holds 0.82 electrons, and the two across it 0.82 each on average. These counts move charge from anions to cations, so they compare only between sites with like neighbours, and to about 0.03 electron. In our tests an imbalance of under 0.2 electron followed the gradient poorly.", "The gradient at Ni1 and Ni2 is less sure than the known error says. In our repeats of gradients over 0.3 × 10²¹ V/m² that passed our other checks, our DFT code's and VASP's sizes differed by over a quarter at 17 of 48 sites of Ni and 12 of 44 of Ir, against 4% of all others.", "At Co, Ni1 and Ni2, a coarser mesh of k-points may change the gradient by up to a quarter, or by 0.04 × 10²¹ V/m² where it is small.", "At Al3 the asymmetry comes out as 0.00, with Vzz along c, and 27Al's coupling and highest NQR line as 0.072 and 0.022 MHz. Only Vzz is given as a value, and it shows only that the gradient is near zero, since in a metal so small a one may be mostly the k-mesh's noise.", "The remaining notes are on the crystal's structure and ground state.", "The magnetic order is undecided, since the lowest states are too close to rank with confidence."]}, "run_times": {"this_property": ["Our DFT code, r²SCAN single point with electric field gradients, 2 runs (10 atoms, spin-polarised): 37 s (1,536 k-points) and 88 s (3,136 k-points) on 16 vCPUs (AMD EPYC).", "Our DFT code, r²SCAN single point (10 atoms, 968 k-points, spin-polarised): 60 s on 16 vCPUs (AMD EPYC).", "Together these used 49 vCPU-minutes."]}}